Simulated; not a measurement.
{"formula": "MgZn10In", "space_group": "Pmmm", "property": "relaxed structure and formation energy", "method": {"name": "r²SCAN", "program": "dft", "known_error": "On alloys and other crystals with few anions or none in our tests, it missed measured formation enthalpies by 0.05 eV per atom and volumes by 1.5% on average. Its competing phases and elements may have used any of our builds. Put on one zero, their energies agreed within 0.13 meV per atom in nine of ten, but about one magnetic run in fifty ended in another state."}, "notes": ["A learned potential took the relaxation's first steps, and DFT finished it. No distortion of lower symmetry was looked for, except any that an order of spins or orbitals brings, so the crystal may be unstable against one.", "The hull is built from a list of measured and predicted phases of these elements, in the same method. Most of those were relaxed by a learned potential and then loosely by DFT, which in a few left the potential's cell as it was.", "The states at the Fermi level are averaged over about 0.1 eV.", "A label such as Zn1 counts that element's sites, in the structure's order.", "The formation energy is relative to hcp Mg, hcp Zn and tetragonal In.", "Our list of phases has no other structure of this formula, so none was compared."], "values": {"formation_energy_eV_per_atom": 0.034, "energy_above_hull_meV_per_atom": 80, "cohesive_energy_eV_per_atom": 1.54, "band_gap_eV": 0.0, "states_at_fermi_level_per_eV_per_atom": 0.3, "unenhanced_sommerfeld_coefficient_mJ_per_K2_per_mol_of_atoms": 0.71, "density_g_per_cm3": 6.67, "volume_Å3_per_atom": 16.46, "magnetic_order": "none", "dimensions_of_bonding": 3, "is_polar": false, "nearest_neighbours_Å": {"Zn–Zn": 2.53, "Mg–Zn": 2.98, "Zn–In": 3.01}, "neighbours": {"Mg": "18 Zn at 2.98 to 3.34 Å", "Zn1": "8 Zn (4 at 2.61 and 4 at 2.66 Å) and 4 In at 3.34 Å [distorted icosahedron]", "Zn2": "8 Zn (4 at 2.54 and 4 at 2.59 Å) and 4 Mg at 3.34 Å [distorted icosahedron]", "Zn3": "9 Zn (6 at 2.59 to 2.61 and 3 at 2.99 to 3.06 Å), 1 Mg at 2.98 Å and 2 In at 3.01 Å", "Zn4": "9 Zn (6 at 2.59, 1 at 2.97 and 2 at 2.99 Å), 2 Mg at 2.99 Å and 1 In at 3.02 Å", "Zn5": "8 Zn at 2.53 to 2.66 Å, 2 Mg at 3.28 Å and 2 In at 3.42 Å [distorted icosahedron]", "In": "18 Zn at 3.01 to 3.42 Å"}, "lowest_mixture_of_other_formulas": [{"formula": "Mg2Zn11", "space_group": "Pm-3", "share_of_atoms": 0.542, "formation_energy_eV_per_atom": -0.084, "structure_is_from": "the Materials Project"}, {"formula": "Zn", "share_of_atoms": 0.333}, {"formula": "ZnIn2", "space_group": "Fm-3m", "share_of_atoms": 0.125, "formation_energy_eV_per_atom": -0.011, "structure_is_from": "Alexandria"}], "energy_above_that_mixture_meV_per_atom": 80}, "structure": {"cell": {"a": 4.229, "b": 5.184, "c": 9.007}, "sites": [["Mg", "1a", 0, 0, 0], ["Zn", "1d", 0.5, 0, 0.5], ["Zn", "1f", 0.5, 0.5, 0], ["Zn", "2q", 0, 0, 0.3303], ["Zn", "2r", 0, 0.5, 0.1651], ["Zn", "4v", 0.5, 0.2437, 0.2406], ["In", "1g", 0, 0.5, 0.5]], "relaxed_in": "r²SCAN", "before_relaxation": {"source": "a calculated one from the Alexandria database", "space_group": "Pmmm", "cell": {"a": 4.25, "b": 5.488, "c": 8.968}, "sites": [["Mg", "1a", 0, 0, 0], ["Zn", "1d", 0.5, 0, 0.5], ["Zn", "1f", 0.5, 0.5, 0], ["Zn", "2q", 0, 0, 0.3306], ["Zn", "2r", 0, 0.5, 0.1673], ["Zn", "4v", 0.5, 0.2393, 0.2379], ["In", "1g", 0, 0.5, 0.5]]}}, "notes_on_the_results": {"notes": ["No lower state came from starting with parallel spins."]}, "run_times": {"relaxation_and_ground_state": ["The learned potential PET-MAD, first guess at the structure, which DFT may not use (12 atoms): 21 s on 4 vCPUs (Intel Xeon).", "r²SCAN single point, 5 runs (12 atoms): from 12 s (168 k-points, light settings) to 27 s (448 k-points) on 4 vCPUs (AMD EPYC), summing to 96 s.", "r²SCAN relaxation, 2 runs (12 atoms): 11 s (180 k-points, 7 steps) and 17 s (448 k-points, 6 steps) on 16 vCPUs (AMD EPYC).", "r²SCAN single point with band energies (12 atoms, 252 k-points, bands at 210 k-points): 11 s on 16 vCPUs (AMD EPYC).", "Together these used 18 vCPU-minutes."]}}